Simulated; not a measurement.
{"material": "amorphous SiO₂/largely crystalline HfO₂ with an oxide layer of 50% Po and 50% Ti", "family": "dipole layers between amorphous silica and largely crystalline hafnia", "design": {"dopant": "Po", "codopant": "Ti", "share": 50}, "added_cations_1e14_per_cm2": {"Po": 3.63, "Ti": 3.63}, "method": "Learned potentials made this structure. NEP89 quenched the two films, and PET-MAD relaxed them, and then, with every mass set to 25 u, melted the middle of the stack at 5000 K, held it at 3200 K for 4.5 ps, cooled it to 1400 K in 9 ps and then to 100 K, and relaxed it. r²SCAN at 500 eV (PAW, Γ point, dipole correction) then relaxed it for up to 12 steps, towards 0.12 eV/Å. Atoms tagged 0 stayed where the potentials put them, and those tagged 2 moved as one body. The undoped stacks' and crystalline oxides' values were calculated beforehand in the DFT code, with the same PAW files. A threshold shift is the vacuum step of a blank, which is the same stack with a layer of HfO₂, less this stack's.", "check_against_measurements": "This method missed its check: for six elements, differences between mean shifts were 0.32 V off, where 0.25 was allowed and predicting no change gives 0.44. That supports a large change's direction, and not its size. The other quantities are unchecked. No measured shift was compared for Po. Measured with Ti alone, in other stacks: about +0.25 V for 1 nm of its oxide (Maeng et al., Applied Physics Letters 96, 082905, 2010).", "limits": "There is no silicon channel, gate metal or fixed charge, and the layer was put at the interface by hand. The potentials have no explicit long-range electrostatics. PET-MAD's energies favour large dipoles more than r²SCAN's do, so it probably exaggerates differences between layers. The slab's free faces can set its gap. The melt's height is fixed by an assumed volume for each oxide, which the added thickness mostly repeats.", "note": "This is one small glass. Its step scatters from glass to glass by 0.6 to 1.2 V, depending on the layer, so only the mean of many is a prediction. A state's shares are as the DFT code divides it among the atoms, and another division would give other shares.", "zero_of_the_shifts": "The blank only adds HfO₂ to HfO₂, which should shift nothing, yet its vacuum step lies 0.26 ± 0.05 V from that of the stack with no layer, for an unknown cause. So the zero of these shifts is unsure by about that much, and those from the blank were mostly more negative than the measured ones.", "threshold_shift_of_all_cells_V": {"mean": -0.823, "standard_error": 0.069, "cells": 125, "mean_from_the_stack_with_no_layer": -0.55}, "r2SCAN": {"vacuum_step_hafnia_less_silica_eV": -0.191, "slab_gap_eV": 1.902, "highest_filled_state_shares": {"O": 0.96, "Si": 0.0, "Hf": 0.04, "Po": 0.0, "Ti": 0.0}, "lowest_empty_state_shares": {"O": 0.48, "Si": 0.04, "Hf": 0.0, "Po": 0.47, "Ti": 0.01}, "threshold_shift_V": -1.085, "largest_force_left_eV_per_angstrom": 0.103, "dopants": {"Po": {"effective_coordination_number": 4.27, "oxygen_bond_angstrom": 2.133, "share_of_its_oxygens_on_Si": 0.6, "share_of_its_oxygens_on_Hf": 0.4}, "Ti": {"effective_coordination_number": 3.88, "oxygen_bond_angstrom": 1.839, "share_of_its_oxygens_on_Si": 0.28, "share_of_its_oxygens_on_Hf": 0.78}}, "Si_O_Si_bridges": 38, "oxygens_on_one_Si": 20, "O_O_bonds": 0}, "structure_from_the_learned_potentials": {"cell_angstrom": [10.5, 10.5, 29.0], "elements": "O O O O O O Si O Si Si Si O O O O O Si Si Si O O O O O O Si Si Si O O O Si O O O O Si O O O O Si O O O O Si Si O O Si Si O O Si O O O O O Si Si Si Si O O O Si O O O Si O O Hf O O Hf Hf Hf O O O Hf O O O O Hf O O O Hf O O Hf O O O O Hf O Hf O O Hf O O O O O O Hf Hf Hf O Hf Hf O O O Hf Hf O Hf O O O Hf O Hf O O O O O O O O Hf Hf O O Hf Po O O Po O Ti O Ti Po O O O O Ti O O Po O O O Ti O O O", "tags": "010001100100101110101101100111011110100001101111011100001100000110101010222211121121122122122121222111221222211122111111122211121211212121222211111111111111111111111111", "positions_angstrom": [[2.609, 7.785, 8.084], [6.53, 5.513, 15.728], [5.663, 5.964, 8.3], [4.306, 8.141, 6.135], [8.296, 1.01, 5.972], [8.176, 1.628, 9.968], [8.518, 5.45, 13.121], [8.242, 5.737, 7.296], [5.286, 4.387, 8.234], [9.535, 6.328, 10.201], [10.488, 8.053, 6.249], [6.395, 3.799, 7.225], [2.217, 3.889, 9.777], [2.153, 3.563, 5.515], [4.967, 3.871, 9.761], [1.937, 9.334, 9.773], [5.839, 5.876, 14.297], [8.825, 5.439, 5.809], [1.252, 8.074, 9.018], [3.838, 4.085, 7.572], [3.784, 1.242, 9.022], [3.485, 4.742, 11.845], [0.274, 1.742, 5.805], [3.581, 2.225, 11.466], [4.602, 4.845, 14.131], [6.728, 1.001, 6.302], [0.624, 3.317, 6.05], [2.773, 10.324, 13.812], [8.105, 6.809, 9.48], [0.154, 2.418, 9.774], [6.477, 1.127, 7.93], [5.24, 0.548, 8.871], [8.173, 3.568, 16.677], [5.889, 0.337, 10.338], [6.906, 5.726, 13.081], [6.797, 8.0, 7.319], [0.705, 3.83, 9.194], [1.538, 8.068, 5.731], [9.853, 0.628, 8.0], [2.889, 5.972, 6.06], [6.051, 10.086, 5.878], [3.109, 4.828, 13.428], [10.152, 4.964, 9.581], [4.785, 4.361, 5.155], [1.786, 0.007, 12.5], [0.869, 5.488, 16.061], [3.594, 3.662, 10.654], [9.648, 1.177, 9.507], [9.567, 6.902, 5.511], [0.371, 7.313, 10.203], [7.157, 1.009, 11.076], [9.41, 7.99, 14.539], [9.976, 4.324, 5.48], [4.895, 9.647, 8.2], [7.15, 6.618, 8.113], [6.222, 2.207, 5.318], [2.441, 3.575, 14.186], [2.261, 6.166, 13.63], [7.487, 4.775, 5.046], [0.604, 3.731, 7.604], [3.409, 4.463, 6.038], [5.507, 8.925, 6.881], [6.265, 3.812, 5.604], [6.604, 4.022, 16.409], [10.373, 2.911, 15.657], [0.049, 7.833, 7.901], [9.14, 5.965, 11.728], [2.859, 7.511, 6.5], [5.226, 7.354, 14.249], [9.984, 9.557, 5.9], [7.934, 10.321, 11.865], [9.77, 0.587, 6.393], [8.885, 3.62, 21.94], [1.892, 8.871, 21.947], [7.136, 10.285, 22.425], [3.636, 1.225, 23.954], [0.035, 5.008, 20.388], [1.962, 0.464, 19.172], [9.79, 1.862, 17.715], [5.387, 2.372, 23.528], [8.785, 0.871, 16.207], [3.634, 0.099, 20.326], [3.641, 8.916, 23.905], [8.557, 2.295, 14.702], [3.676, 4.3, 19.983], [1.889, 6.149, 22.137], [7.138, 6.476, 23.949], [1.1, 1.143, 17.295], [7.137, 5.034, 22.424], [1.888, 3.621, 21.942], [10.154, 7.564, 19.772], [5.39, 3.618, 21.941], [3.637, 10.284, 22.428], [6.809, 0.79, 14.195], [8.887, 8.869, 21.943], [1.715, 7.842, 19.957], [0.139, 6.475, 23.951], [5.386, 0.897, 22.139], [7.138, 1.226, 23.95], [9.821, 8.649, 13.1], [1.816, 7.113, 15.269], [6.448, 2.984, 15.122], [8.886, 2.372, 23.525], [3.639, 3.667, 23.899], [10.463, 3.8, 18.133], [1.89, 7.62, 23.529], [1.888, 0.899, 22.139], [0.137, 1.227, 23.952], [3.639, 6.474, 23.95], [2.741, 1.017, 14.923], [2.155, 8.969, 18.356], [2.647, 3.692, 17.427], [0.138, 10.286, 22.428], [3.638, 5.034, 22.423], [8.89, 9.303, 19.71], [5.773, 9.481, 15.764], [5.46, 0.548, 19.338], [1.578, 4.011, 19.61], [7.177, 4.864, 20.294], [2.587, 8.917, 14.546], [3.58, 7.504, 20.501], [5.388, 7.621, 23.525], [1.888, 2.372, 23.527], [0.137, 8.917, 23.903], [3.652, 5.436, 17.881], [6.507, 0.624, 17.651], [5.985, 2.386, 19.674], [8.887, 0.896, 22.137], [1.861, 2.622, 15.876], [5.386, 8.869, 21.94], [5.48, 7.732, 20.032], [7.536, 7.515, 20.009], [5.388, 6.146, 22.135], [5.24, 6.071, 18.948], [7.135, 8.918, 23.9], [2.012, 6.034, 18.88], [7.138, 3.669, 23.901], [3.371, 6.904, 16.555], [0.135, 3.668, 23.898], [0.137, 5.036, 22.424], [8.888, 7.621, 23.528], [8.888, 6.148, 22.137], [0.492, 9.887, 20.211], [8.846, 6.027, 19.657], [6.247, 9.131, 13.816], [8.031, 8.763, 14.995], [8.942, 5.972, 17.698], [5.234, 1.995, 13.567], [9.11, 0.734, 19.066], [9.869, 4.8, 16.712], [8.327, 8.982, 17.817], [7.517, 10.052, 16.688], [3.823, 9.344, 16.944], [9.653, 1.146, 13.458], [10.247, 0.097, 10.559], [6.961, 10.061, 20.308], [6.588, 2.234, 12.011], [5.591, 4.075, 19.735], [5.526, 3.985, 17.61], [3.752, 0.685, 17.901], [2.232, 0.756, 10.47], [1.142, 2.132, 19.724], [8.774, 3.932, 13.554], [5.145, 8.935, 18.468], [9.761, 10.288, 12.361], [9.124, 6.392, 14.32], [0.113, 8.123, 15.558], [4.37, 10.422, 13.24]]}, "structure_after_r2SCAN": {"cell_angstrom": [10.5, 10.5, 29.0], "elements": "O O O O O O Si O Si Si Si O O O O O Si Si Si O O O O O O Si Si Si O O O Si O O O O Si O O O O Si O O O O Si Si O O Si Si O O Si O O O O O Si Si Si Si O O O Si O O O Si O O Hf O O Hf Hf Hf O O O Hf O O O O Hf O O O Hf O O Hf O O O O Hf O Hf O O Hf O O O O O O Hf Hf Hf O Hf Hf O O O Hf Hf O Hf O O O Hf O Hf O O O O O O O O Hf Hf O O Hf Po O O Po O Ti O Ti Po O O O O Ti O O Po O O O Ti O O O", "tags": "010001100100101110101101100111011110100001101111011100001100000110101010222211121121122122122121222111221222211122111111122211121211212121222211111111111111111111111111", "positions_angstrom": [[2.609, 7.785, 8.084], [6.6, 5.809, 15.663], [5.663, 5.964, 8.3], [4.306, 8.141, 6.135], [8.296, 1.01, 5.972], [8.191, 1.712, 9.918], [8.633, 5.689, 13.133], [8.242, 5.737, 7.296], [5.286, 4.387, 8.234], [9.582, 6.424, 10.178], [10.488, 8.053, 6.249], [6.395, 3.799, 7.225], [2.224, 3.984, 9.746], [2.153, 3.563, 5.515], [4.98, 3.896, 9.757], [1.826, 9.547, 9.567], [5.927, 6.139, 14.223], [8.825, 5.439, 5.809], [1.262, 8.153, 8.987], [3.838, 4.085, 7.572], [3.806, 1.258, 9.039], [3.513, 4.942, 11.756], [0.274, 1.742, 5.805], [3.537, 2.376, 11.464], [4.752, 5.052, 13.98], [6.728, 1.001, 6.302], [0.624, 3.317, 6.05], [3.023, 10.56, 13.798], [8.127, 6.853, 9.461], [0.194, 2.468, 9.755], [6.477, 1.127, 7.93], [5.247, 0.551, 8.87], [8.325, 3.913, 16.594], [5.912, 0.399, 10.335], [7.041, 6.035, 13.048], [6.797, 8.0, 7.319], [0.714, 3.9, 9.185], [1.538, 8.068, 5.731], [9.853, 0.628, 8.0], [2.889, 5.972, 6.06], [6.051, 10.086, 5.878], [3.221, 5.079, 13.354], [10.162, 5.032, 9.567], [4.785, 4.361, 5.155], [2.091, 0.107, 12.436], [1.025, 5.788, 15.996], [3.593, 3.784, 10.648], [9.666, 1.233, 9.492], [9.567, 6.902, 5.511], [0.429, 7.392, 10.19], [7.149, 1.157, 11.043], [9.572, 8.222, 14.531], [9.976, 4.324, 5.48], [4.895, 9.647, 8.2], [7.15, 6.618, 8.113], [6.222, 2.207, 5.318], [2.536, 3.859, 14.13], [2.464, 6.468, 13.584], [7.487, 4.775, 5.046], [0.604, 3.731, 7.604], [3.409, 4.463, 6.038], [5.507, 8.925, 6.881], [6.265, 3.812, 5.604], [6.747, 4.332, 16.362], [10.546, 3.19, 15.646], [0.049, 7.833, 7.901], [9.253, 6.137, 11.722], [2.859, 7.511, 6.5], [5.29, 7.608, 14.165], [9.984, 9.557, 5.9], [7.913, 10.502, 11.894], [9.77, 0.587, 6.393], [9.072, 3.96, 21.889], [2.079, 9.211, 21.896], [7.322, 10.624, 22.374], [3.822, 1.565, 23.903], [0.224, 5.338, 20.343], [2.158, 0.756, 19.136], [10.056, 2.166, 17.757], [5.574, 2.712, 23.477], [8.987, 1.179, 16.235], [3.825, 0.462, 20.277], [3.828, 9.256, 23.854], [8.735, 2.544, 14.727], [3.843, 4.543, 19.914], [2.075, 6.489, 22.086], [7.325, 6.815, 23.898], [1.313, 1.389, 17.21], [7.324, 5.374, 22.373], [2.075, 3.961, 21.892], [10.333, 7.871, 19.707], [5.577, 3.958, 21.89], [3.824, 10.624, 22.378], [7.0, 1.051, 14.232], [9.074, 9.209, 21.892], [1.893, 8.119, 19.941], [0.326, 6.815, 23.901], [5.573, 1.237, 22.089], [7.324, 1.566, 23.899], [9.925, 8.824, 13.048], [2.007, 7.37, 15.25], [6.594, 3.274, 15.083], [9.073, 2.712, 23.474], [3.826, 4.006, 23.848], [10.617, 4.149, 18.096], [2.076, 7.96, 23.478], [2.075, 1.238, 22.088], [0.324, 1.566, 23.901], [3.826, 6.813, 23.899], [2.987, 1.336, 14.806], [2.362, 9.254, 18.338], [2.827, 3.974, 17.324], [0.324, 10.626, 22.377], [3.825, 5.374, 22.372], [9.07, 9.607, 19.68], [5.942, 9.7, 15.767], [5.656, 0.858, 19.287], [1.747, 4.318, 19.595], [7.376, 5.168, 20.245], [2.796, 9.217, 14.627], [3.76, 7.788, 20.477], [5.575, 7.961, 23.474], [2.074, 2.712, 23.476], [0.324, 9.257, 23.852], [3.857, 5.694, 17.853], [6.634, 0.936, 17.554], [6.207, 2.694, 19.609], [9.074, 1.236, 22.086], [2.034, 2.878, 15.842], [5.573, 9.209, 21.89], [5.672, 8.008, 20.041], [7.722, 7.814, 19.991], [5.575, 6.486, 22.084], [5.411, 6.344, 18.947], [7.322, 9.257, 23.849], [2.214, 6.301, 18.85], [7.324, 4.008, 23.85], [3.551, 7.177, 16.536], [0.321, 4.008, 23.848], [0.324, 5.376, 22.374], [9.075, 7.961, 23.477], [9.075, 6.488, 22.086], [0.69, 10.199, 20.151], [9.032, 6.339, 19.615], [6.4, 9.332, 13.854], [8.227, 9.039, 14.983], [9.083, 6.286, 17.642], [5.426, 2.203, 13.638], [9.27, 1.016, 19.02], [10.015, 5.116, 16.673], [8.461, 9.25, 17.79], [7.703, 10.351, 16.67], [4.013, 9.589, 16.975], [9.784, 1.364, 13.429], [10.254, 0.209, 10.599], [7.148, 10.391, 20.257], [6.593, 2.391, 11.945], [5.775, 4.367, 19.763], [5.679, 4.279, 17.557], [3.926, 0.962, 17.83], [2.264, 0.88, 10.482], [1.224, 2.429, 19.557], [8.864, 4.166, 13.542], [5.334, 9.228, 18.491], [9.709, 10.473, 12.37], [9.252, 6.627, 14.331], [0.302, 8.402, 15.504], [4.622, 10.633, 13.265]]}, "run_times": ["melt and quench of 2 cells with the learned potential PET-MAD, 64 runs (168 atoms): 2,137 to 4,847 s each on 4 vCPUs (AMD EPYC, Intel Xeon).", "r²SCAN relaxation, 127 runs (168 atoms): 443 to 2,405 s each on 16 vCPUs (AMD EPYC, Intel Xeon).", "HSE06 single point, 4 runs (168 atoms): 873 to 1,854 s each on 16 vCPUs (AMD EPYC, Intel Xeon)."]}